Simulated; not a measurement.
{"formula": "Ta4Nb5Rh", "space_group": "P4/mmm", "property": "orbital make-up of the electronic states", "method": {"name": "r²SCAN, with Löwdin's projections of the states", "program": "our DFT code", "known_error": "In our tests on 61 crystals, our DFT code and VASP agreed within 0.05 eV on a centre and 1 point on a share nine times in ten, but another choice of orbitals often changes a share by 10 to 60% of itself, and typically moves a centre by 0.1 eV, or by 0.3 for an early metal's d and 0.7 for a metal's p."}, "notes": ["Our DFT code projects the states on free atoms' orbitals, made orthogonal by Löwdin's method, and our own script averages over energy, so counts and shares are approximate.", "A shell's centre is the mean energy of the middle 80% of its filled states, over all its element's atoms, and its marks are the means around their 10% and 90% points. Its count includes its share of the bonds, so a formally empty shell has one too.", "Energies are from the Fermi level, and states are counted down to −12 eV, or −17 for Ta 5d and Nb 4d. A shell may have gaps between its marks, so its centre is a mean and needn't be a level. Weight in a distant band can pull a mark far out, and the centre too.", "Densities of states are of both spins, and are converged to about 5%, except beside narrow peaks and in dips. Those at the Fermi level are averaged over about 0.1 eV, so beside a steep edge they take in its tail.", "The rest of the states lies in shells that aren't named, such as most elements' outer s, or in no orbital, as between the atoms. Most metals' empty p shells aren't projected on, so their neighbours' counts and shares take in part of that weight.", "These states are calculated without spin–orbit coupling, which would split Ta 5d."], "structure": {"cell": {"a": 3.279, "c": 16.343}, "sites": [["Ta", "2g", 0, 0, 0.1013], ["Ta", "2g", 0, 0, 0.3044], ["Nb", "1c", 0.5, 0.5, 0], ["Nb", "2h", 0.5, 0.5, 0.2053], ["Nb", "2h", 0.5, 0.5, 0.4048], ["Rh", "1b", 0, 0, 0.5]], "relaxed_in": "r²SCAN", "starting_structure": "a calculated one from the Alexandria database"}, "values": {"filled_shells": {"Ta 5d": {"electrons_per_atom": 3.9, "centre_eV": -1.72, "lower_mark_eV": -3.6, "upper_mark_eV": -0.3}, "Nb 4d": {"electrons_per_atom": 4.3, "centre_eV": -1.95, "lower_mark_eV": -4.0, "upper_mark_eV": -0.4}, "Rh 4d": {"electrons_per_atom": 8.2, "centre_eV": -3.27, "lower_mark_eV": -4.6, "upper_mark_eV": -1.2}}, "states_at_the_fermi_level_per_eV_per_atom": 1.09, "mean_states_per_eV_per_atom_in_ranges_from_the_fermi_level": {"−1.5 to 0 eV": 1.31, "−0.3 to 0 eV": 1.26, "0 to 0.3 eV": 0.86, "0 to 1.5 eV": 0.77}, "shares_at_the_fermi_level_percent": {"Nb 4d": 46, "Ta 5d": 35, "Rh 4d": 5, "the rest": 14}, "states_at_the_fermi_level_per_eV_per_atom_of_its_element": {"Ta 5d": 0.96, "Nb 4d": 1.0, "Rh 4d": 0.51}}, "ground_state": {"method": "r²SCAN", "program": "our DFT code", "energy_above_hull_meV_per_atom": 68, "magnetic_order": "none"}, "notes_on_the_results": {"notes": ["Within 1.5 eV of the Fermi level the density of states, per eV and atom and averaged over about 0.1 eV, is highest (1.52) at the lower end of that range. Within 1.5 eV of the Fermi level it is lowest (0.54) at the upper end of that range."]}, "run_times": {"this_property": ["Our DFT code, r²SCAN single point with density of states (10 atoms, 363 k-points, 1,600-point k-mesh for the density of states): 19 s on 16 vCPUs (AMD EPYC)."]}}